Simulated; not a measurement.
{"formula": "RaEuHfSnO6", "space_group": "F-43m", "property": "band gap", "method": {"name": "HSE06, without phonons or spin–orbit coupling, but for the values that name the coupling", "program": "our DFT code", "known_error": "In our tests on three rock-salt chalcogenides of divalent europium, HSE06's gap was 1 to 1.5 eV narrower than the measured one, and we have no test on its other compounds."}, "notes": ["With divalent europium this gap depends on the code: VASP's is usually about 0.3 eV narrower than our DFT code's.", "That is with the moments along c, and is only an estimate, since a magnet's band edges may be other states in the two methods.", "The remaining notes are on the crystal's structure and ground state.", "Nearly all the compounds of Ra from which the hull is built are copies of like elements' compounds, so a missing competing phase is likelier than usual.", "r²SCAN can make the volume of a compound of divalent Eu 5% too small.", "Going by its formulas, the lowest mixture of competing phases holds more trivalent Eu than the crystal does. r²SCAN binds that ion too weakly, and so puts the crystal too low against that mixture, by up to about 50 meV per atom.", "r²SCAN puts europium's filled 4f states too high, so the real gap may be much wider than r²SCAN's.", "r²SCAN can choose the wrong magnetic order, or give one to a crystal that really has none."], "structure": {"cell": {"a": 8.286}, "sites": [["Ra", "4a", 0, 0, 0], ["Eu", "4b", 0.5, 0.5, 0.5], ["Hf", "4c", 0.25, 0.25, 0.25], ["Sn", "4d", 0.75, 0.75, 0.75], ["O", "24g", 0.5007, 0.25, 0.25]], "relaxed_in": "r²SCAN", "starting_structure": "a guess, made by putting other elements into another crystal's structure, with its cell estimated from like compounds, by learned potentials and a fit to DFT's volumes"}, "values": {"band_gap_eV": 3.13, "gap_type": "direct", "valence_top_at": "Γ", "conduction_bottom_at": "Γ", "least_direct_gap_eV": 3.13, "band_gap_with_spin_orbit_eV": 2.85}, "ground_state": {"method": "r²SCAN", "program": "our DFT code", "energy_above_hull_meV_per_atom": 63, "band_gap_eV": 1.05, "band_gap_with_spin_orbit_eV": 0.77, "magnetic_order": "ferromagnetic"}, "notes_on_the_results": {"notes": ["Both edges belong to the majority spin.", "The gap with spin–orbit coupling is HSE06's, less the 0.28 eV that the coupling takes from the gap in r²SCAN on this structure."]}, "run_times": {"this_property": ["Our DFT code, HSE06 single point with band energies (10 atoms, 4×4×4 k-mesh, bands at 1 k-point, spin-polarised): 31 s on 16 vCPUs (Intel Xeon)."]}}